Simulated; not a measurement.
{"formula": "NiGa", "space_group": "Pm-3m", "property": "relaxed structure and ground state", "method": {"name": "r²SCAN0", "program": "dft", "in_general": "The crystal is relaxed with density functional theory in a plane-wave PAW code, using r²SCAN0, a hybrid of r²SCAN with a quarter of exact exchange, with spin. DFT starts from a learned potential's guess (PET-MAD or PET-OMat) where that lies near the starting structure, and from the starting structure too where the guess goes far. A few collinear magnetic orders are tried wherever a moment survives, and the relaxation keeps the starting symmetry unless such an order lowers it. All this is at 0 K, for perfectly ordered crystals, without zero-point energy, spin–orbit coupling, a Hubbard U or long-range dispersion forces. Here r²SCAN relaxes each crystal first and searches its magnetic orders. r²SCAN0 then relaxes it again on a coarser k-mesh, and its energy is corrected to the usual mesh by the change that r²SCAN shows between the two. In HSE06, where we tested it, that leaves an error of about 2 meV per atom in an insulator, and up to 20 in a metal. Where both functionals give a crystal no moments and a gap of over 0.15 eV, and r²SCAN shows that the coarser mesh displaces its structure, that is corrected in the same way.", "caveats": ["Elemental Ni's magnetic order and energy are in doubt, since its d orbitals have several states. In our tests in HSE06, a ferromagnet of lower symmetry lay 0.05 eV per atom below the cubic one that was compared."]}, "notes": ["r²SCAN0 began from r²SCAN's result, and ran on a coarser k-mesh. Its energy is corrected to the usual mesh by the change that r²SCAN shows between the two, which in a metal leaves it uncertain by 5 to 20 meV per atom.", "Elemental Ni's magnetic order and energy are in doubt, since its d orbitals have several states. In our tests in HSE06, a ferromagnet of lower symmetry lay 0.05 eV per atom below the cubic one that was compared."], "structure": {"cell": {"a": 2.858}, "sites": [["Ni", "1a", 0, 0, 0], ["Ga", "1b", 0.5, 0.5, 0.5]], "relaxed_in": "r²SCAN0", "starting_structure": "a measured one from the Crystallography Open Database", "before_relaxation": {"space_group": "Pm-3m", "cell": {"a": 2.886}, "sites": [["Ni", "1a", 0, 0, 0], ["Ga", "1b", 0.5, 0.5, 0.5]]}}, "values": {"volume_Å3_per_atom": 11.68, "density_g_per_cm3": 9.13, "formation_energy_eV_per_atom": -0.361, "band_gap_eV": 0.0, "magnetic_order": "none"}, "measured": ["Measured at an unlisted temperature: a = 2.886 Å (Guérin and Guivarc’h, Journal of Applied Physics 66, 2122, 1989; COD 1523760). The relaxed volume is 2.9% smaller."], "notes_on_the_results": {"notes": ["Relaxed NiGa: space group Pm-3m, 2 atoms in the primitive cell, 11.68 Å³ per atom, 9.13 g/cm³", "Neighbours: Ni has 8 Ga at 2.48 Å and 6 Ni at 2.86 Å. Ga has 8 Ni at 2.48 Å and 6 Ga at 2.86 Å.", "Formation energy: −0.361 eV per atom, from fcc Ni (space group Fm-3m, antiferromagnetic in the lowest state that our search found in r²SCAN0, unlike the real metal) and α-Ga (space group Cmce).", "Magnetism: no moments. No lower state with moments came from a search in r²SCAN, or from a start with high spins in r²SCAN0.", "r²SCAN had relaxed the crystal to 11.92 Å³ per atom.", "Band gap (r²SCAN0): none, so it is a metal."]}, "run_times": {"this_calculation": ["r²SCAN single point, 6 runs (2 atoms): from 3 s (500 k-points, spin-polarised) to 6 s (9,826 k-points) on 4 vCPUs, summing to 23 s.", "r²SCAN relaxation, 2 runs (2 atoms): 4 s (3,456 k-points, 6 steps) and 5 s (8,192 k-points, 4 steps) on 4 vCPUs (AMD EPYC).", "r²SCAN0 single point, 3 runs (2 atoms, 2,048 k-points): from 43 s to 2.5 min (spin-polarised) on 16 vCPUs, summing to 4.7 min.", "r²SCAN0 relaxation (2 atoms, 2,048 k-points, 4 steps): 3.6 min on 16 vCPUs (Intel Xeon).", "Together these used 2.2 vCPU-hours."]}}